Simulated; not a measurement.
{"formula": "YSc3(BO3)4", "space_group": "P-1", "property": "large polarons", "method": {"name": "r²SCAN, by Fröhlich's model and Feynman's solution of it, from the band masses, the Born charges and the vibrations at Γ", "program": "dft", "known_error": "In our tests on six simple semiconductors and halides, the electrons' coupling lay within 20% of the value that follows from measurements in five (listed by Devreese, arXiv:cond-mat/0004497) and was half of it in CuCl (whose measured phonon we took from memory), and holes, edges of d or f bands and compounds of Pb, Bi or Po weren't tested."}, "notes": ["Masses are in electron masses, at the polar phonons' energy from each band edge, and α is the Fröhlich coupling. The model leaves out short-range forces, which can trap a carrier whatever its α.", "The remaining notes are on the crystal's structure and ground state.", "The gap in r²SCAN is typically 20 to 30% too narrow, by our tests."], "structure": {"cell": {"a": 4.812, "b": 5.901, "c": 7.639, "alpha": 105.11, "beta": 90.13, "gamma": 90.04}, "sites": [["Y", "1a", 0, 0, 0], ["Sc", "1b", 0, 0, 0.5], ["Sc", "1e", 0.5, 0.5, 0], ["Sc", "1h", 0.5, 0.5, 0.5], ["B", "2i", 0.0025, 0.4933, 0.7461], ["B", "2i", 0.4973, 0.9966, 0.2588], ["O", "2i", 0.1436, 0.3534, 0.6007], ["O", "2i", 0.1512, 0.6267, 0.8909], ["O", "2i", 0.2124, 0.997, 0.2637], ["O", "2i", 0.2847, 0.4955, 0.2509], ["O", "2i", 0.3513, 0.8536, 0.6061], ["O", "2i", 0.3721, 0.1506, 0.8874]], "relaxed_in": "r²SCAN", "starting_structure": "a guess, made by putting other elements into another crystal's structure, and relaxing or resizing it with learned potentials"}, "values": {"electron_frohlich_coupling": 4.03, "electron_polaron_binding_meV": 315, "electron_polaron_mass_m_e": 5.1, "hole_frohlich_coupling": null, "hole_polaron_binding_meV": null, "hole_polaron_mass_m_e": null, "mean_longitudinal_polar_phonon_meV": 74}, "ground_state": {"method": "r²SCAN", "program": "dft", "energy_above_hull_meV_per_atom": 14, "magnetic_order": "none"}, "notes_on_the_results": {"notes": ["ε∞ is 3.51 and ε₀ is 13.8, and 1/ε∞ − 1/ε₀, as a mean over directions, is 0.212. The longitudinal polar modes that screen most lie between 39 and 170 meV. One mean stands for them only roughly.", "Electrons: the conductivity mass is 2.0, and α uses ⟨√m⟩² = 1.8. Summed over the polar modes, α is 4.03, and with a mean phonon of 74 meV the length √(ħ/2mω) is 5.4 Å. The polaron is bound by 315 meV, and its mass is 5.1. So heavy a carrier, with so short a length, may really be a small polaron, which this model doesn't describe. Another valley, 0.06 eV further from the gap, is left out.", "Holes: the conductivity mass is 3.2, and α uses ⟨√m⟩² = 2.8. Summed over the polar modes, α is 5.01, and with a mean phonon of 74 meV the length √(ħ/2mω) is 4.3 Å. The polaron is bound by 397 meV, and its mass is 14. By direction and band, the masses run from about 1.2 to 5.9 or more, so one mass stands for them only roughly. So heavy a carrier, with so short a length, may really be a small polaron, which this model doesn't describe. None of these numbers for the holes counts as a value, since in r²SCAN another valley, or a flat stretch of the band, lies within 0.05 eV of their edge, and the model leaves that out.", "Each band within 0.12 eV of an edge is calculated out to 0.4 Å⁻¹ from it, and interpolated smoothly between the calculated directions. The conductivity mass is from the carriers' mean squared speed in those bands, by Boltzmann's weights. Their kT is set to two fifths of the phonons' energy, so that a parabolic band's current would be carried at that energy.", "For the coupling and the range of masses, a band is taken as a parabola in each direction, which understates α and the polaron's mass where it flattens further out. Where it doesn't reach the phonons' energy, the parabola is fitted where it comes nearest to that, and is rough. In the coupling, a split-off band counts by its Boltzmann factor at 300 K, or is left out if it's over 0.04 eV away and flat in some direction. A polaron's mass is the conductivity mass times the factor that Feynman's whole solution gives for the ellipsoid that best fits its band."]}, "run_times": {"this_property": ["r²SCAN DFPT Γ-point phonons, permittivity and Born charges with their ground state (20 atoms, 48 k-points, further k-points of its own for the field's response): 44 s on 16 vCPUs (AMD EPYC).", "r²SCAN single point with band energies, 4 runs (20 atoms, 48 k-points): from 7 s (bands at 53 k-points) to 12 s (bands at 189 k-points) on 16 vCPUs (AMD EPYC), summing to 35 s.", "r²SCAN single point with band energies, 3 runs (20 atoms, 48 k-points, bands at 7 k-points): 14 to 15 s each on 4 vCPUs (AMD EPYC), summing to 43 s.", "Together these used 24 vCPU-minutes."]}}